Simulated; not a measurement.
{"formula": "In4Sn3O12", "space_group": "P1", "property": "point defect", "of": {"defect": "interstitial In"}, "method": {"name": "r²SCAN supercell at one k-point, searched from several starting structures in PBEsol, relaxed in VASP, given its energies by single points in our DFT code, corrected for its size, and set against HSE06's band edges", "program": "VASP 6.6.1 for the supercells' structures, with our DFT code for their energies, our DFT code for the band edges and the permittivity, and pydefect 0.10.1 for the correction", "known_error": "This sort of defect wasn't checked systematically, but donors' levels deeper than 0.1 eV were 0.4 eV from measured ones on average, and anion vacancies' 0.6 eV; formation energies were 0.5 eV off for Schottky and Frenkel pairs, nearly all in halides, and a like calculation of neutral oxygen vacancies was 0.8 eV off. All those tests but the oxygen vacancies' had VASP's energies for the supercells, and not our DFT code's. The cells weren't relaxed again in our DFT code, which would usually change the energies only slightly."}, "notes": ["Charges from +3 to +1 were calculated, in a supercell of 76 atoms whose images lie 9.5 Å apart. There, at one mean-value k-point, away from Γ, VASP relaxed eight defect structures with PBEsol, and then, with r²SCAN, the best at each charge that the defect held. A relaxation stops, often at its first step in the second functional, once it is predicted to gain under 4 meV more in the first or 8 meV in the second, and that gain is counted. One that runs out of steps may have up to 50 meV left. The size correction (after Kumagai and Oba) uses a static permittivity of 15.9 to 19.7 by axis.", "The remaining notes are on the crystal's structure and ground state.", "The gap of an oxide of Zn, Cd, In or tetravalent Sn in r²SCAN is often half the real one."], "caution": "Some of these results are doubtful; see the notes after them.", "structure": {"cell": {"a": 6.184, "b": 6.242, "c": 6.273, "alpha": 99.47, "beta": 99.46, "gamma": 99.46}, "sites": [["In", "1a", 0, 0, 0], ["In", "1a", 0.0924, 0.5525, 0.2547], ["In", "1a", 0.5343, 0.2897, 0.18], ["In", "1a", 0.7058, 0.8153, 0.4666], ["Sn", "1a", 0.2558, 0.0831, 0.5444], ["Sn", "1a", 0.3968, 0.6902, 0.8627], ["Sn", "1a", 0.7922, 0.3746, 0.7243], ["O", "1a", 0.0781, 0.5859, 0.9063], ["O", "1a", 0.2159, 0.2647, 0.294], ["O", "1a", 0.3022, 0.7595, 0.5544], ["O", "1a", 0.3403, 0.0032, 0.9568], ["O", "1a", 0.4521, 0.373, 0.7511], ["O", "1a", 0.478, 0.6252, 0.1739], ["O", "1a", 0.574, 0.105, 0.4609], ["O", "1a", 0.7147, 0.7684, 0.8058], ["O", "1a", 0.8106, 0.2736, 0.0248], ["O", "1a", 0.8144, 0.4975, 0.4479], ["O", "1a", 0.9856, 0.1179, 0.6822], ["O", "1a", 0.9841, 0.8667, 0.2874]], "relaxed_in": "r²SCAN", "starting_structure": "a calculated one from the Materials Project"}, "values": {"host_band_gap_eV": 2.75, "stable_charges": [3, 2, 1, 0], "further_charges_may_be_stable": true, "transition_levels": [{"charges": "+3/+2", "above_valence_band_eV": 2.67, "below_conduction_band_eV": 0.08, "kind": "shallow donor"}, {"charges": "+2/+1", "above_valence_band_eV": 2.71, "below_conduction_band_eV": 0.04, "kind": "shallow donor"}, {"charges": "+1/0", "above_valence_band_eV": 2.74, "below_conduction_band_eV": 0.01, "kind": "shallow donor"}], "formation_energy_with_fermi_level_at_valence_band_top_eV": {"+3": -4.76, "+2": -2.1, "+1": 0.61, "0": 3.35}, "formation_energy_with_fermi_level_in_mid_gap_eV": -0.64, "growth_for_these_energies": {"favours_the_defect": "most", "chemical_potentials_from_elements_at_0_K_eV": {"In": -0.42}, "in_equilibrium_with": ["the phases into which the crystal would decompose, in its place", "elemental Sn", "solid In₂O₃ from the Materials Project"]}, "opposite_growth": {"chemical_potentials_from_elements_at_0_K_eV": {"In": -2.98}, "in_equilibrium_with": ["the phases into which the crystal would decompose, in its place", "O₂ gas at 1000 K and 1 bar", "solid SnO₂ from the Materials Project"], "adds_to_formation_energy_eV": 2.56}}, "ground_state": {"method": "r²SCAN", "program": "our DFT code", "energy_above_hull_meV_per_atom": 40, "magnetic_order": "none"}, "notes_on_the_results": {"notes": ["Aligned by the mean electrostatic potential, HSE06's valence-band top lies 0.78 eV below r²SCAN's, and its conduction-band bottom 0.17 eV above r²SCAN's, whose gap is 1.80 eV with the supercell's settings. These values leave out spin–orbit coupling, which hardly changes the ground state's gap. Unless it is said below, a deep level stays put while those edges move, so its depth changes by that edge's shift.", "The formation energies and levels are from single points in our DFT code with r²SCAN, at the same k-point, on the structures that VASP relaxed: the perfect cell's and the defect's at charges of +3, +2 and +1. The elements' energies are our DFT code's too, as the chemical potentials are. The structures, the spins, the orbitals that decide which states count and the band masses are VASP's. So are r²SCAN's own gap and band edges above.", "The level (+3/+2) is shallow: no deeper state of its electron was found by a search that began in PBEsol, and a hydrogen-like model with a calculated band mass of 0.2 free-electron masses binds it by roughly 0.079 eV. The level (+2/+1) is shallow: no deeper state of its electron was found by a search that began in PBEsol, and a hydrogen-like model with a calculated band mass of 0.2 free-electron masses binds it by roughly 0.035 eV. The level (+1/0) is shallow: no supercell had that charge, and a hydrogen-like model with a calculated band mass of 0.2 free-electron masses binds it by under 0.01 eV.", "At a charge of +3, it has 6 O at 2.11 to 2.18 Å.", "These energies put the crystal 40 meV per atom above its competing phases of other formulas, so it is taken as level with them, which narrows the chemical potentials' range or fixes them. From its element at 0 K, whatever else that would form, it costs 0.42 eV less.", "No run was made at a charge of 0, so a deeper state there isn't ruled out. No run was made at a negative charge, since the search stops where PBEsol shows no level of the defect's own for more electrons, so such a state isn't ruled out.", "O₂ is taken as no richer than at 1000 K and 1 bar, and all else is at 0 K. With the Fermi level less than 1.59 eV above the valence-band top its energy is below zero, so it would form until it had pushed the Fermi level back.", "The size correction reaches 1.7 eV, so the energy at a charge of +3 is less sure. Only its likeliest places were calculated, so a lower one may have been missed. Only the nearest neighbours are listed, so longer bonds may be left out. HSE06 often makes so wide a gap too narrow, by a few tenths of an eV or, in the widest, by over 2 eV, so levels may lie further from one edge or both than is given, and one just inside the true gap may be missed. The edges' error also passes into the formation energies of charged states, and of those with a shallow or localised carrier.", "Another form of this crystal is 1 meV per atom lower, so this one may be unstable to a distortion that this supercell can't hold."]}, "run_times": {"this_property": ["Our DFT code, r²SCAN single point, 5 runs: from 17 s (19 atoms, 48 k-points) to 2.8 min (77 atoms, 1 k-point, spin-polarised, charged cell) on 4 vCPUs, summing to 5.3 min.", "Our DFT code, HSE06 single point with band energies (19 atoms, 48 k-points, bands at 1 k-point): 2.6 min on 16 vCPUs (AMD EPYC).", "Our DFT code, r²SCAN single point with band energies (19 atoms, 100 k-points, bands at 4 k-points): 13 s on 16 vCPUs (AMD EPYC).", "Our DFT code, r²SCAN DFPT Γ-point phonons, permittivity and Born charges with their ground state (19 atoms, 75 k-points, further k-points of its own for the field's response): 5.1 min on 16 vCPUs (AMD EPYC).", "pydefect, finite-size charge corrections, 11 runs: 2 s each on 4 vCPUs (AMD EPYC), summing to 22 s.", "Its runs, timed or not, include those on the perfect crystal, and any on an element, but not those behind its hull of competing phases."]}}